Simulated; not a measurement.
{"formula": "Li2CeAcSe4", "space_group": "P2/m", "property": "Bader charges", "method": {"name": "r²SCAN+rVV10, with Bader's analysis of the density", "program": "our DFT code", "known_error": "In our tests on over 100 crystals, our DFT code's and VASP's mean charges of an element differed by 0.01 e in the median, and by about 0.3 e at most, in perchlorates, where our DFT code's match a calculation with all the electrons."}, "notes": ["A Bader charge is not an oxidation state: in a salt it's usually smaller, and in an alloy it also counts how the atoms share the space.", "Our own script averages the atoms' charges, and gives any maximum of the density on a bond between two like atoms of a non-metal or metalloid to those atoms.", "The values leave out spin–orbit coupling.", "The remaining notes are on the crystal's structure and ground state.", "r²SCAN leaves the 4f electron of trivalent Ce at the Fermi level, which can make an insulator a metal. A partly filled 4f shell has several states in r²SCAN, and a calculation can end in one that is up to 0.1 eV per atom above the lowest.", "r²SCAN+rVV10 can choose the wrong magnetic order, or give one to a crystal that really has none."], "caution": "The crystal's structure or ground state is in some doubt; see the notes after the results.", "values": {"mean_charges_e": {"Li": 0.91, "Ce": 1.8, "Ac": 1.97, "Se": -1.4}, "mean_basin_volumes_Å3": {"Li": 4.3, "Ce": 21.2, "Ac": 24.9, "Se": 38.9}}, "structure": {"cell": {"a": 6.951, "b": 4.327, "c": 7.503, "beta": 111.12}, "sites": [["Li", "1a", 0, 0, 0], ["Li", "1f", 0, 0.5, 0.5], ["Ce", "1e", 0.5, 0.5, 0], ["Ac", "1g", 0.5, 0, 0.5], ["Se", "2m", 0.2382, 0, 0.7549], ["Se", "2n", 0.234, 0.5, 0.2347]], "relaxed_in": "r²SCAN+rVV10", "starting_structure": "a calculated one from the Alexandria database"}, "ground_state": {"method": "r²SCAN+rVV10", "program": "our DFT code", "energy_above_hull_meV_per_atom": 66, "magnetic_order": "ferromagnetic", "kind_of_order_is_decided_in_this_method": false}, "notes_on_the_results": {"notes": ["The remaining notes are on the crystal's structure and ground state.", "The magnetic order is undecided, since the lowest states are too close to rank with confidence.", "The magnetic order is in doubt, since the runs that ranked the orders may have filled the orbitals differently.", "Beside the open 4f shell of trivalent Ce, the gap in r²SCAN+rVV10 usually opens at the 4f levels, and one of this size was typically a third of HSE06's in our tests."]}, "run_times": {"this_property": ["Our DFT code, r²SCAN+rVV10 single point with Bader charges (8 atoms, 200 k-points, spin-polarised): 65 s on 16 vCPUs (Intel Xeon)."]}}